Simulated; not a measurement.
{"formula": "NaBH4", "space_group": "P4_2/nmc", "property": "point defect", "of": {"defect": "Eu on Na's site"}, "method": {"name": "r²SCAN supercell at one k-point, searched from several starting structures in PBEsol, corrected for its size, and set against HSE06's band edges", "program": "VASP 6.6.1, with our DFT code for the band edges and the permittivity, and pydefect 0.10.1 for the correction", "known_error": "Levels of a 4f shell weren't checked against measurement, but in r²SCAN Eu's lay 1.1 and 2.9 eV nearer the valence band, in two crystals, than an empirical model of spectra puts them; formation energies were 0.5 eV off for Schottky and Frenkel pairs, nearly all in halides, and a like calculation of neutral oxygen vacancies was 0.8 eV off."}, "notes": ["Charges from +6 to −4 were calculated, in a supercell of 96 atoms whose images lie 10.4 Å apart. There, at one mean-value k-point, away from Γ, VASP relaxed 39 defect structures with PBEsol, and then, with r²SCAN, the best at each charge that the defect held. A relaxation stops, often at its first step in the second functional, once it is predicted to gain under 4 meV more in the first or 8 meV in the second, and that gain is counted. One that runs out of steps may have up to 50 meV left. The size correction (after Kumagai and Oba) uses a static permittivity of 4.9 to 7.6 by axis.", "Each charge's spin was set by Hund's rule. Only the nearest neighbours are listed, so longer bonds may be left out.", "The remaining notes are on the crystal's structure and ground state.", "The gap in r²SCAN is typically 20 to 30% too narrow, by our tests."], "caution": "Some of these results are doubtful; see the notes after them.", "values": {"stable_charges": null, "transition_levels": null, "formation_energy_with_fermi_level_at_valence_band_top_eV": null, "formation_energy_with_fermi_level_in_mid_gap_eV": null}, "structure": {"origin_choice": 2, "cell": {"a": 4.294, "c": 5.803}, "sites": [["Na", "2a", 0.75, 0.25, 0.75], ["B", "2b", 0.75, 0.25, 0.25], ["H", "8g", 0.25, 0.5175, 0.6295]], "relaxed_in": "r²SCAN", "starting_structure": "a calculated one from the Materials Project"}, "ground_state": {"method": "r²SCAN", "program": "our DFT code", "energy_above_hull_meV_per_atom": 0, "magnetic_order": "none"}, "notes_on_the_results": {"notes": ["The band edges are HSE06's, by our DFT code, 7.6 eV apart. Aligned by the mean electrostatic potential, HSE06's valence-band top lies 0.55 eV below r²SCAN's, and its conduction-band bottom 0.25 eV above r²SCAN's, whose gap is 6.82 eV with the supercell's settings. Unless it is said below, a deep level stays put while those edges move, so its depth changes by that edge's shift.", "The defect's levels aren't settled, since at a charge of +2 a run didn't finish or didn't settle, and at a charge of +5 and +4 the whole cell rearranged. Started from the same rearrangement, the perfect supercell gains nothing that matters in PBEsol, so the rearrangement is the defect's own, and reaches too far for this cell.", "The study goes on without counting those runs of the defect, so none of the numbers below is settled. That leaves no calculated state at a charge of +5 and +4, though one there may be stable. It may lie far lower, so any formation energy below may be far too high, and any charge beyond those that were calculated is a guess. As the Fermi level rises through the gap, the defect's charge goes from +3 to +2, then +1, then 0, then −1. (+3/+2) lies 0.34 eV above the valence-band top and 7.27 eV below the conduction-band bottom. (+2/+1) lies 1.53 eV above the valence-band top and 6.09 eV below the conduction-band bottom. (+1/0) lies 6.13 eV above the valence-band top and 1.48 eV below the conduction-band bottom. (0/−1) lies 7.15 eV above the valence-band top and 0.47 eV below the conduction-band bottom.", "At a charge of +2, with six unpaired electrons and 96% of the atoms' spin on one Eu, it has 12 H at 2.29 to 2.44 Å and 2 B at 2.80 to 2.90 Å, where Na had 12 H at 2.42 to 2.53 Å and 2 B at 2.90 Å. At a charge of +1, with seven unpaired electrons and 99% of the atoms' spin on one Eu, it has 12 H at 2.44 to 2.52 Å and 3 B at 2.93 to 2.97 Å, where Na had 12 H at 2.42 to 2.53 Å and 3 B at 2.90 to 3.04 Å. At a charge of +3, with five unpaired electrons and 88% of the atoms' spin on one Eu, it has 12 H at 2.33 to 2.44 Å and 2 B at 2.85 Å, where Na had 12 H at 2.42 to 2.53 Å and 2 B at 2.90 Å, and 3 H atoms have moved 0.8 to 0.9 Å off their sites. At a charge of 0, with eight unpaired electrons and 98% of the atoms' spin on one Eu, it has 12 H at 2.46 to 2.53 Å and 2 B at 2.96 Å, where Na had 12 H at 2.42 to 2.53 Å and 2 B at 2.90 Å. At a charge of −1, with seven unpaired electrons and 99% of the atoms' spin on one Eu, it has 12 H at 2.46 to 2.52 Å and 2 B at 2.95 Å, where Na had 12 H at 2.42 to 2.53 Å and 2 B at 2.90 Å.", "Formation energy, not settled: 0.60 eV with the Fermi level in mid-gap (−5.09 eV at the valence-band top and 2.46 eV at the conduction-band bottom), with chemical potentials, counted from the elements at 0 K, of −2.13 eV for Eu and −0.10 eV for Na, in equilibrium with solid EuB₆ from the Materials Project, solid NaH from the Materials Project and solid Na₂B₁₂H₁₂ from the Materials Project. By these energies the crystal can't form from H₂ at 1000 K and 1 bar (−0.71 eV for H), so the growth that needs the least of that gas is taken, whether or not it is the best. Where the energy is below zero, the defect would form until it had moved the Fermi level.", "At a charge of +2 the defect can capture an electron from the conduction-band bottom, which frees 6.09 eV. Its luminescence isn't settled, since its levels aren't, so these numbers are only for information. The atoms then move, by 1.6 amu^½ Å in mass-weighted distance, and give 0.82 eV to phonons, so the emission peaks at 5.27 eV. Of that relaxation, 0.46 eV is the correction for the cell's size, mostly for the ions' polarisation beyond it. The motion and its forces are only those within the cell. By the forces that set off that motion, the phonons' mean energy is 99 meV, and so the Huang–Rhys factor is 8.2. That makes the band 0.67 eV wide at half its height in the cold, and 0.68 eV at 300 K. The two states' parabolas cross 8.5 eV up, which is the classical barrier to capture without light. Any error in HSE06's gap passes into these energies.", "At a charge of +6, +5, +4 and +2 at least one starting structure didn't settle, or rearranged the whole cell, and is left out. Where Eu has a partly filled d or f shell, its levels are less sure, since r²SCAN misplaces such a shell. Spin–orbit coupling is left out, though it is strong in the f shell of Eu.", "These further numbers aren't settled. States at a charge of +5 and +4 aren't counted, since the whole cell rearranged. If they are counted, then by r²SCAN's own states, at +5, +4, +3, +2, +1, 0, −1, −2, −3 and −4, (+4/+1) lies 1.92 eV above the valence-band top, and the uncounted state at a charge of +5 misses being stable by 3.88 eV.", "The remaining notes are on the crystal's structure and ground state.", "The crystal's relaxation began in space group P-42_1c with 12 atoms in the primitive cell, and ended within 0.03 Å of the higher symmetry of space group P4_2/nmc."]}, "run_times": {"this_property": ["Our DFT code, r²SCAN single point, 2 runs (12 atoms): 4 s (96 k-points) and 6 s (360 k-points) on 4 vCPUs (Intel Xeon).", "Our DFT code, HSE06 single point with band energies (12 atoms, 54 k-points, bands at 4 k-points): 17 s on 16 vCPUs (AMD EPYC).", "Our DFT code, r²SCAN single point with band energies (12 atoms, 245 k-points, bands at 4 k-points): 5 s on 4 vCPUs (Intel Xeon).", "Our DFT code, r²SCAN DFPT Γ-point phonons, permittivity and Born charges with their ground state (12 atoms, 96 k-points, further k-points of its own for the field's response): 15 s on 16 vCPUs (AMD EPYC).", "pydefect, finite-size charge corrections, 47 runs: 2 to 3 s each on 4 vCPUs, summing to 2.0 min.", "Its runs, timed or not, include those on the perfect crystal, and any on an element, but not those behind its hull of competing phases."]}}